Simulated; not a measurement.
{"material": "amorphous W₆₉Y₃₁", "family": "amorphous metals", "design": {"base": "W", "second": "Y", "second_percent": 31, "third": null, "third_percent": 0, "fourth": null, "fourth_percent": 0}, "nominal_atomic_percent": {"W": 69.0, "Y": 31.0}, "method": "The learned potential PET-MAD-S 1.6 cooled 6 melts of about 100 atoms (starting temperature 2400 to 3000 K) at 19 to 23 K/ps, with its pressure corrected to DFT's, to 45% of their starting temperature, and then to 300 K in a few ps. r²SCAN then relaxed each glass's atoms and volume at 0 K. So fast a quench leaves more disorder than a real glass has, and the composition may really crystallise or unmix. VASP then calculated the cells in r²SCAN at one k-point, without spin. A cell counts as relaxed if no force is over 0.15 eV/Å. A learned potential proposes how the ions follow a strain, and directions in which it slides are pinned. That can leave one cell's modulus a fifth too high. The moduli are Voigt's averages, an upper bound. Neighbours are counted within the mean of their solid-angle shells, and their means are over the atoms. The mean bond length is over all those pairs. The check against measurements used each kind of bond's median instead, and not this mean. The formation energy is from the elements' crystals and molecules, whose runs had their own cutoff and k-meshes, with no correction.", "check_against_measurements": {"summary": "Against measurements on amorphous metals, this method's mean error, and its root-mean-square error in a change, were: density 3% high and 9% (31 cases); Young's modulus 9% low and 17% (58 cases, and 2 with no value). Over amorphous materials of all sorts, they were 1% high and 2% for 50 bond lengths, and 1% high and 13% for 53 coordination numbers. No formation energy or thermal conductivity was compared. Magnetisations were compared almost only for alloys rich in Fe, Co and Ni. The spins start parallel, so a dilute alloy can keep a moment here and really be no ferromagnet, as Co₄₅Y₅₅ did, with 0.12 T.", "properties": {"density": {"bar": "missed, with an error in a change of 9%, against a bar of 5.5% and 80% for predicting no change", "least_change_taken_as_resolved": "10%"}, "Young's modulus": {"bar": "missed, with an error in a change of 17% (20% among films), against a bar of 11% and 81% for predicting no change", "least_change_taken_as_resolved": "22%"}}}, "density_g_per_cm3": {"mean": 12.256, "standard_error": 0.039, "cells": 6}, "youngs_modulus_gpa": null, "mean_coordination": {"mean": 12.417, "standard_error": 0.018, "cells": 6}, "mean_bond_length_angstrom": {"mean": 3.117, "standard_error": 0.002, "cells": 6}, "formation_energy_ev_per_atom": {"mean": 0.451, "standard_error": 0.008, "cells": 6}, "reuss_lower_bound_on_youngs_modulus_gpa": null, "neighbours": {"W": {"W": {"number": 8.473, "median_distance_angstrom": 2.815}, "Y": {"number": 3.502, "median_distance_angstrom": 3.244}}, "Y": {"W": {"number": 7.796, "median_distance_angstrom": 3.244}, "Y": {"number": 5.602, "median_distance_angstrom": 3.54}}}, "notes_on_the_results": {"why_null": "Values of youngs_modulus_gpa and reuss_lower_bound_on_youngs_modulus_gpa that aren't known to be sound are left out."}, "run_times": ["melt and quench on the learned potential PET-MAD-S 1.6, 6 runs (97 to 103 atoms): 4,316 to 4,996 s each on 4 vCPUs (Intel Xeon).", "r²SCAN relaxation in VASP, 6 runs (97 to 103 atoms): 1,431 to 3,894 s each on 16 vCPUs (AMD EPYC, Intel Xeon).", "r²SCAN elastic constants in VASP, 6 runs (97 to 103 atoms): 1,515 to 4,755 s each on 16 vCPUs (AMD EPYC, Intel Xeon)."]}